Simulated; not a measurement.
{"formula": "ZnVF6", "space_group": "C2/m", "property": "magnetic ground state among collinear orders", "method": {"name": "r²SCAN+U (U = 1 eV on V)", "program": "dft", "known_error": "On oxides and halides with a U in our tests, it told rightly whether a magnet has a net moment or is an antiferromagnet in 158 of 184, missed measured ordered moments by 0.3 μB on average, and gave an order to 10 of 11 that really have none. Its competing phases and elements may have used any of our builds. Put on one zero, their energies agreed within 0.13 meV per atom in nine of ten, but about one magnetic run in fifty ended in another state."}, "notes": ["The moments are spins alone, and a site's is that within a sphere whose radius is about 0.4 of its atom's shortest bond.", "In our tests on five chlorides and bromides, the gap in r²SCAN with a U was up to 1.5 eV too narrow. We have tested no fluoride, whose gap may be several eV too narrow.", "A U can give moments to a compound with one d electron that really has none, as it does the metal SrVO₃, and VO₂, whose ions really pair."], "caution": "Some of these results are doubtful; see the notes after them.", "structure": {"cell": {"a": 8.975, "b": 5.497, "c": 5.164, "beta": 124.89}, "sites": [["Zn", "2a", 0, 0, 0], ["V", "2d", 0, 0.5, 0.5], ["F", "4i", 0.2592, 0, 0.1456], ["F", "8j", 0.0549, 0.2604, 0.3198]], "relaxed_in": "r²SCAN+U (U = 1 eV on V)", "starting_structure": "a calculated one from the Alexandria database"}, "values": {"magnetic_order": "ferromagnetic", "kind_of_order_is_decided_in_this_method": false, "net_moment_μB_per_formula_unit": 1.0, "magnetisation_T": 0.11, "site_moments_μB": {"V": 0.79}, "list_of_orders": [{"order": "parallel spins", "energy_meV_per_magnetic_atom": 0}, {"order": "spins opposed in none of the V–V pairs at 5.16 Å, half at 5.26 Å and none at 7.36 Å", "energy_meV_per_magnetic_atom": 0.3}, {"order": "spins opposed in none of the V–V pairs at 5.16 Å, half at 5.26 Å and all at 7.36 Å", "energy_meV_per_magnetic_atom": 0.3}, {"order": "spins opposed in all of the V–V pairs at 5.16 Å, none at 5.26 Å and all at 7.36 Å", "energy_meV_per_magnetic_atom": 0.3}]}, "ground_state": {"method": "r²SCAN+U", "program": "dft", "energy_above_hull_meV_per_atom": 5}, "notes_on_the_results": {"notes": ["By their coarse meshes of k-points, the list's energies can be several meV off.", "The lowest orders that were compared lie within 1 meV per magnetic atom of each other, so in this method the crystal would order only below about 10 K, if at all, unless other pairs of spins couple more strongly.", "The crystal lies 5 meV per atom above another structure of this formula, one from the Materials Project in space group P-1.", "The magnetic order is undecided, since the lowest states are too close to rank with confidence. One of them has opposed spins and no net moment, and the values are for another.", "This is the lowest state found from eight collinear starts. The list's distances and energies, per V, are from rougher runs with fewer k-points, on the structure relaxed from parallel spins. With the full k-points, and relaxed only where that promised a gain, the best other state (spins opposed in none of the pairs at 5.16 Å, half at 5.26 Å and all at 7.36 Å) lies 0.3 meV per V higher. In the rougher runs, an opposed order at +0.3 meV per V has a gap in r²SCAN+U that is 0.06 eV wider than parallel spins'. The list leaves out further states, from +0.4 up.", "The electrons with a U may settle in several states, and this is the lowest that a search found in this cell."]}}